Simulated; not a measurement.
{"formula": "Pd8AgBi2", "space_group": "C2/m", "property": "Bader charges", "method": {"name": "r²SCAN, with Bader's analysis of the density", "program": "our DFT code", "known_error": "In our tests on over 100 crystals, our DFT code's and VASP's mean charges of an element differed by 0.01 e in the median, and by about 0.3 e at most, in perchlorates, where our DFT code's match a calculation with all the electrons."}, "notes": ["Sites are numbered by element in the order of the structure's list, and are given only where an element's atoms differ by 0.05 e or more.", "A Bader charge is not an oxidation state: in a salt it's usually smaller, and in an alloy it also counts how the atoms share the space.", "Our own script averages the atoms' charges, and gives any maximum of the density on a bond between two like atoms of a non-metal or metalloid to those atoms.", "Electrons between the atoms, as in an electride, count as an atom's unless the density has a maximum there.", "The values leave out spin–orbit coupling."], "values": {"mean_charges_e": {"Pd": -0.17, "Ag": 0.13, "Bi": 0.62}, "charges_of_unlike_sites_e": {"Pd1": -0.17, "Pd2": -0.21, "Pd3": -0.18, "Pd4": -0.13}, "mean_basin_volumes_Å3": {"Pd": 16.6, "Ag": 15.9, "Bi": 19.4}}, "structure": {"cell": {"a": 14.713, "b": 4.139, "c": 6.562, "beta": 109.99}, "sites": [["Pd", "4i", 0.0857, 0, 0.4529], ["Pd", "4i", 0.172, 0, 0.9138], ["Pd", "4i", 0.3596, 0, 0.808], ["Pd", "4i", 0.4637, 0, 0.2684], ["Ag", "2a", 0, 0, 0], ["Bi", "4i", 0.2892, 0, 0.3336]], "relaxed_in": "r²SCAN", "starting_structure": "a calculated one from the Alexandria database"}, "ground_state": {"method": "r²SCAN", "program": "our DFT code", "energy_above_hull_meV_per_atom": 38, "magnetic_order": "none"}, "run_times": {"this_property": ["Our DFT code, r²SCAN single point with Bader charges (11 atoms, 450 k-points): 24 s on 16 vCPUs (Intel Xeon)."]}}